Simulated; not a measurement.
{"material": "amorphous Sn₀.₈La₀.₂O₁.₉ on 4H-SiC", "family": "amorphous insulators on GaN and silicon carbide", "design": {"channel": "4H-SiC", "host": "Sn", "guest": "La", "share": 0.2, "nitrogen": 0}, "what": "one cell of amorphous Sn₀.₈La₀.₂O₁.₉", "formula": "La8Sn32O76", "method": "Quenched from the melt with the learned potential PET-MAD, which also gave the vibrations, and relaxed with its cell in r²SCAN (our DFT code). The gap with vibrations is from one snapshot, so its difference from the gap at rest is noisy. A gap is at Γ. It passes over one filled level for every 20 anions, and up to as many empty ones that are spread over fewer than ten atoms. The optical permittivity is from r²SCAN in VASP.", "check_against_measurements": {"summary": "Barriers for holes were compared with 18 photoemission values from three groups, mostly of simple oxides on GaN. A change of insulator within one group's values was 0.63 eV off, against 1.03 eV for predicting no change, but among the metal oxides alone it was hardly better than predicting no change. Barriers for electrons failed the same check (1.6 eV off, no better than no change), and oxynitrides, the interface's own dipole and the other properties are unchecked.", "properties": {"barrier for holes": {"bar": "missed, with an error in a change of 0.63 eV, where 0.5 was allowed and predicting no change gives 1.03", "least_change_taken_as_resolved": "0.65 eV"}}, "failed": {"barrier for electrons": "an error in a change of 1.63 eV, against a bar of 0.50 and 1.60 for predicting no change"}}, "known_limit": "Against 12 measured cases on GaN and SiC, ten of this method's conduction edges were within about 0.8 eV, as often high as low. MgO's was about 3 eV too low, and that of an oxide of Al and Ti 1.5 eV too high. So a change in the barrier for electrons between insulators was no better than predicting none.", "caveats": ["By our own rule, a cell is partly crystallised if its cations' strongest Bragg peak is over half a perfect crystal's. Glassy ones have 0.15 to 0.4 of it, and some lie between.", "The hybrid's gaps of these glasses can miss those of real films by about 2 eV either way. Silica's is 9.9 eV against a measured 8.9 (Afanas'ev and Stesmans, 2000), and MgO's barriers on GaN are 2.3 eV for holes and 0.1 for electrons, against a measured 1.2 and 2.8 (Supardan and colleagues, 2019)."], "quench_ps": 13.8, "partly_crystallised": false, "density_g_cm3": 6.177, "optical_permittivity_zz": 3.976, "gap_ev": {"r2scan": 2.01, "hse06": 3.003, "dielectric_dependent_pbe0": 3.747, "dielectric_dependent_pbe0_with_vibrations": 3.679}, "cations": {"La": {"anions_around": 7.75, "median_bond_angstrom": 2.523}, "Sn": {"anions_around": 5.656, "median_bond_angstrom": 2.065}}, "largest_force_left_ev_angstrom": 0.032, "structure_from_learned_potential": {"lattice_angstrom": [[11.822, 0.0, 0.0], [0.0, 11.822, 0.0], [0.0, 0.0, 11.822]], "sites_fractional": [["La", 0.6096, 0.2721, 0.4014], ["O", 0.1514, 0.4543, 0.8206], ["O", 0.1758, 0.1791, 0.4202], ["O", 0.7003, 0.3737, 0.0595], ["O", 0.8202, 0.6601, 0.1149], ["O", 0.5328, 0.4172, 0.2909], ["Sn", 0.0336, 0.8263, 0.8316], ["La", 0.827, 0.664, 0.5455], ["O", 0.1905, 0.9075, 0.8591], ["Sn", 0.5324, 0.0629, 0.8779], ["O", 0.5973, 0.2431, 0.9106], ["O", 0.7697, 0.2009, 0.6483], ["Sn", 0.5666, 0.8062, 0.3206], ["Sn", 0.9903, 0.9284, 0.5374], ["O", 0.4718, 0.2981, 0.1044], ["O", 0.747, 0.3887, 0.8178], ["O", 0.6489, 0.8557, 0.1861], ["Sn", 0.1409, 0.1783, 0.5925], ["O", 0.2029, 0.0134, 0.5584], ["O", 0.9114, 0.9464, 0.8432], ["Sn", 0.7734, 0.8643, 0.7635], ["La", 0.3501, 0.0272, 0.424], ["O", 0.8306, 0.8972, 0.5997], ["O", 0.3538, 0.465, 0.4379], ["La", 0.3465, 0.5492, 0.7963], ["Sn", 0.2151, 0.2812, 0.8438], ["O", 0.898, 0.8184, 0.2996], ["O", 0.5335, 0.3535, 0.5825], ["O", 0.0856, 0.8812, 0.6748], ["O", 0.0099, 0.7568, 0.5181], ["O", 0.4978, 0.6685, 0.395], ["O", 0.9197, 0.5122, 0.6735], ["O", 0.2751, 0.2143, 0.9758], ["O", 0.2893, 0.3853, 0.1997], ["Sn", 0.2689, 0.9599, 0.7115], ["Sn", 0.8765, 0.657, 0.274], ["O", 0.2471, 0.7412, 0.4682], ["O", 0.7217, 0.8595, 0.9278], ["O", 0.0495, 0.6511, 0.2191], ["Sn", 0.3347, 0.623, 0.3983], ["Sn", 0.6203, 0.2182, 0.0899], ["O", 0.2196, 0.8551, 0.0717], ["Sn", 0.4344, 0.4746, 0.1592], ["O", 0.4547, 0.6263, 0.6235], ["O", 0.4072, 0.871, 0.305], ["O", 0.4044, 0.9566, 0.8478], ["Sn", 0.8219, 0.5541, 0.8081], ["La", 0.0429, 0.8443, 0.1622], ["O", 0.0284, 0.7442, 0.9793], ["O", 0.2887, 0.7767, 0.7014], ["La", 0.7773, 0.9877, 0.2877], ["Sn", 0.0836, 0.1124, 0.2977], ["Sn", 0.8777, 0.2083, 0.5114], ["Sn", 0.2654, 0.332, 0.3863], ["O", 0.4195, 0.9323, 0.6132], ["Sn", 0.6275, 0.5535, 0.3265], ["O", 0.5295, 0.4783, 0.783], ["O", 0.6694, 0.5166, 0.4855], ["Sn", 0.3155, 0.2185, 0.1417], ["Sn", 0.8272, 0.4936, 0.0809], ["Sn", 0.3371, 0.9277, 0.1632], ["O", 0.871, 0.7255, 0.7736], ["Sn", 0.4166, 0.2481, 0.6464], ["O", 0.9641, 0.4337, 0.1744], ["O", 0.7743, 0.4926, 0.2548], ["O", 0.932, 0.5151, 0.9349], ["O", 0.0877, 0.6734, 0.7705], ["O", 0.515, 0.1407, 0.7311], ["O", 0.4591, 0.7313, 0.8497], ["O", 0.0218, 0.3188, 0.5403], ["O", 0.9512, 0.2181, 0.3391], ["O", 0.7543, 0.109, 0.449], ["O", 0.6265, 0.0558, 0.0225], ["O", 0.9873, 0.0962, 0.5865], ["O", 0.1169, 0.4181, 0.3429], ["O", 0.5495, 0.6098, 0.1822], ["Sn", 0.58, 0.5088, 0.6257], ["O", 0.8883, 0.9786, 0.1132], ["O", 0.4009, 0.0739, 0.1194], ["Sn", 0.4669, 0.784, 0.6874], ["Sn", 0.1425, 0.5087, 0.1993], ["O", 0.6283, 0.8361, 0.678], ["O", 0.8035, 0.3422, 0.44], ["O", 0.4805, 0.1502, 0.5128], ["O", 0.7061, 0.6007, 0.6926], ["O", 0.1575, 0.4836, 0.0391], ["O", 0.2008, 0.9804, 0.2688], ["O", 0.2552, 0.6577, 0.9312], ["O", 0.2724, 0.2922, 0.5612], ["O", 0.4377, 0.8338, 0.0578], ["O", 0.2614, 0.1364, 0.7273], ["O", 0.3002, 0.5945, 0.2329], ["O", 0.4648, 0.5015, 0.9935], ["O", 0.6752, 0.1711, 0.2363], ["Sn", 0.3213, 0.8127, 0.9342], ["Sn", 0.1507, 0.7122, 0.6075], ["O", 0.9885, 0.9935, 0.377], ["O", 0.8305, 0.1695, 0.9469], ["O", 0.3528, 0.3451, 0.7723], ["O", 0.1483, 0.1976, 0.1734], ["Sn", 0.932, 0.3956, 0.3401], ["O", 0.924, 0.5569, 0.4062], ["Sn", 0.7504, 0.2193, 0.8101], ["Sn", 0.0658, 0.4336, 0.6644], ["Sn", 0.6038, 0.4269, 0.9214], ["La", 0.6321, 0.0284, 0.587], ["O", 0.3677, 0.2129, 0.3157], ["O", 0.7156, 0.6987, 0.3584], ["O", 0.6953, 0.0384, 0.8025], ["O", 0.7104, 0.5653, 0.9446], ["La", 0.6096, 0.7319, 0.0318], ["O", 0.6108, 0.9324, 0.4175], ["O", 0.0845, 0.2694, 0.7359], ["Sn", 0.8019, 0.0052, 0.9745], ["Sn", 0.0942, 0.5897, 0.9289], ["O", 0.177, 0.5432, 0.6]]}, "structure_after_r2scan": {"lattice_angstrom": [[11.466, 0.107, -0.015], [0.107, 11.752, -0.108], [-0.015, -0.108, 12.223]], "sites_fractional": [["La", 0.5832, 0.2579, 0.3875], ["O", 0.1534, 0.4524, 0.8242], ["O", 0.1801, 0.171, 0.4271], ["O", 0.7067, 0.375, 0.0548], ["O", 0.8214, 0.6585, 0.1203], ["O", 0.5318, 0.4198, 0.2884], ["Sn", 0.0359, 0.8217, 0.8309], ["La", 0.8248, 0.6634, 0.55], ["O", 0.1921, 0.9074, 0.8553], ["Sn", 0.535, 0.0722, 0.8719], ["O", 0.6011, 0.2445, 0.9068], ["O", 0.766, 0.2068, 0.6479], ["Sn", 0.5659, 0.8029, 0.3189], ["Sn", 0.9953, 0.9318, 0.5406], ["O", 0.4743, 0.2995, 0.1028], ["O", 0.7567, 0.388, 0.8213], ["O", 0.6507, 0.8605, 0.1936], ["Sn", 0.1354, 0.177, 0.5942], ["O", 0.1892, 0.0016, 0.5581], ["O", 0.9166, 0.9492, 0.8453], ["Sn", 0.7751, 0.87, 0.7648], ["La", 0.349, 0.0027, 0.4308], ["O", 0.8319, 0.9025, 0.605], ["O", 0.3479, 0.4656, 0.4354], ["La", 0.3462, 0.5518, 0.794], ["Sn", 0.2124, 0.2785, 0.8473], ["O", 0.9013, 0.8242, 0.2893], ["O", 0.5299, 0.3504, 0.5745], ["O", 0.0823, 0.8762, 0.6789], ["O", 0.0098, 0.7571, 0.5186], ["O", 0.4975, 0.6683, 0.3964], ["O", 0.922, 0.5126, 0.6775], ["O", 0.268, 0.2129, 0.9788], ["O", 0.2902, 0.3885, 0.1911], ["Sn", 0.2637, 0.9553, 0.7097], ["Sn", 0.8793, 0.6606, 0.2771], ["O", 0.2498, 0.7409, 0.4748], ["O", 0.7232, 0.8627, 0.9252], ["O", 0.0509, 0.6464, 0.2186], ["Sn", 0.3313, 0.6231, 0.3918], ["Sn", 0.6273, 0.221, 0.0842], ["O", 0.2187, 0.872, 0.0623], ["Sn", 0.4375, 0.4797, 0.1563], ["O", 0.4564, 0.6215, 0.6268], ["O", 0.3987, 0.8565, 0.2952], ["O", 0.4076, 0.9635, 0.8495], ["Sn", 0.8247, 0.5558, 0.8103], ["La", 0.0429, 0.8396, 0.1525], ["O", 0.0272, 0.7455, 0.976], ["O", 0.2899, 0.7728, 0.6998], ["La", 0.7793, 0.9935, 0.2863], ["Sn", 0.0839, 0.1098, 0.3042], ["Sn", 0.869, 0.215, 0.5097], ["Sn", 0.259, 0.3286, 0.3956], ["O", 0.4179, 0.9284, 0.6175], ["Sn", 0.6299, 0.551, 0.3319], ["O", 0.5314, 0.4675, 0.7796], ["O", 0.6689, 0.5301, 0.4901], ["Sn", 0.3143, 0.2223, 0.1425], ["Sn", 0.8335, 0.4937, 0.0793], ["Sn", 0.3381, 0.9302, 0.1617], ["O", 0.873, 0.7272, 0.7748], ["Sn", 0.4133, 0.249, 0.6453], ["O", 0.9676, 0.4247, 0.1714], ["O", 0.7769, 0.4899, 0.2529], ["O", 0.9353, 0.5172, 0.9366], ["O", 0.0957, 0.6684, 0.7734], ["O", 0.5155, 0.1426, 0.7271], ["O", 0.4645, 0.7354, 0.8466], ["O", 0.0193, 0.3178, 0.5453], ["O", 0.9475, 0.219, 0.3417], ["O", 0.7427, 0.1132, 0.4486], ["O", 0.63, 0.0599, 0.0153], ["O", 0.9782, 0.1003, 0.5885], ["O", 0.1133, 0.4148, 0.3407], ["O", 0.5553, 0.6137, 0.1881], ["Sn", 0.5835, 0.5009, 0.6264], ["O", 0.8892, 0.9825, 0.1122], ["O", 0.4043, 0.0769, 0.1296], ["Sn", 0.4711, 0.7792, 0.6884], ["Sn", 0.1417, 0.4986, 0.1964], ["O", 0.6334, 0.8331, 0.6739], ["O", 0.7916, 0.3454, 0.4341], ["O", 0.4643, 0.1437, 0.5152], ["O", 0.7063, 0.5967, 0.6959], ["O", 0.1612, 0.4867, 0.0395], ["O", 0.1974, 0.9747, 0.2697], ["O", 0.2625, 0.6624, 0.9337], ["O", 0.2618, 0.2999, 0.5681], ["O", 0.4422, 0.8372, 0.0565], ["O", 0.2564, 0.1305, 0.7218], ["O", 0.3004, 0.5959, 0.2317], ["O", 0.4694, 0.5044, 0.9955], ["O", 0.6788, 0.1726, 0.2273], ["Sn", 0.3274, 0.8201, 0.933], ["Sn", 0.1512, 0.7081, 0.6094], ["O", 0.9827, 0.9989, 0.3876], ["O", 0.8403, 0.1691, 0.9404], ["O", 0.352, 0.3386, 0.7756], ["O", 0.1477, 0.1989, 0.1861], ["Sn", 0.9217, 0.3963, 0.3343], ["O", 0.9226, 0.5582, 0.404], ["Sn", 0.7605, 0.2184, 0.8063], ["Sn", 0.0708, 0.4298, 0.6681], ["Sn", 0.607, 0.428, 0.9185], ["La", 0.6308, 0.0268, 0.5862], ["O", 0.3723, 0.2218, 0.317], ["O", 0.7186, 0.7011, 0.3596], ["O", 0.6984, 0.04, 0.7974], ["O", 0.711, 0.5683, 0.9431], ["La", 0.6202, 0.7362, 0.039], ["O", 0.5857, 0.9362, 0.4171], ["O", 0.0793, 0.2685, 0.7396], ["Sn", 0.8081, 0.0066, 0.9736], ["Sn", 0.0999, 0.5903, 0.9307], ["O", 0.1809, 0.5393, 0.6048]]}, "run_times": ["r²SCAN and HSE06 on the channel's crystal in our DFT code (8 atoms): 8 s on 16 vCPUs (Intel Xeon).", "melt, quench and vibrations of the glass with PET-MAD, 6 runs (116 atoms): 1,493 to 1,889 s each on 4 vCPUs (AMD EPYC, Intel Xeon).", "r²SCAN relaxation of the glass in our DFT code, 6 runs (116 atoms): 153 to 797 s each on 16 vCPUs (AMD EPYC, Intel Xeon).", "levels of the glass in our DFT code, once with HSE06 and twice with dielectric-dependent PBE0, 6 runs (116 atoms): 384 to 1,039 s each on 16 vCPUs (AMD EPYC, Intel Xeon).", "melt and quench of the insulator on the channel with PET-MAD, 10 runs (267 atoms): 679 to 1,746 s each on 16 vCPUs (AMD EPYC, Intel Xeon).", "r²SCAN relaxation of the stack in our DFT code, 10 runs (363 atoms): 185 to 957 s each on 16 vCPUs (AMD EPYC, Intel Xeon)."]}